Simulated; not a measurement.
{"formula": "BaCr4Sb2O12", "space_group": "I4/m", "property": "electric field gradients and quadrupole couplings", "method": {"name": "r²SCAN+U (U = 1 eV on Cr)", "program": "dft", "known_error": "In our tests on 74 crystals, none a known magnet or with a U, 83 quadrupole couplings lay typically 10% from the measured ones, but small ones can be far off, and in four salts with nearly degenerate d orbitals Fe's Mössbauer splittings were mostly 1.6 to 3 times too large."}, "notes": ["The gradients are for atoms at rest. Vzz is the tensor's principal value of largest size. A coupling is the size of eQVzz/h, for the isotope's tabulated quadrupole moment Q (Stone, IAEA, INDC(NDS)-0833, 2021). A site's number counts its element's sites in the structure's order.", "Spin–orbit coupling is left out, which can move the gradients at and beside Sb. In our tests it moved some heavy elements' by next to nothing, and Bi's in Bi₂Se₃ by over half.", "The gradients are those of the magnetic state, whose order, uneven filling of the orbitals or slight distortion can give a site a gradient or an asymmetry that the structure's symmetry forbids. Where it makes a site's atoms differ, the largest is given. An NQR line leaves out the hyperfine field of that order, which would split it.", "The remaining notes are on the crystal's structure and ground state.", "In our tests on oxides, the gap in r²SCAN with a U missed measured ones by 0.5 eV on average, and was about as often too wide as too narrow.", "r²SCAN+U can choose the wrong magnetic order, or give one to a crystal that really has none."], "caution": "Some of these results are doubtful; see the notes after them.", "structure": {"cell": {"a": 10.101, "c": 9.059}, "sites": [["Ba", "4e", 0, 0, 0.2191], ["Cr", "16i", 0.1506, 0.3322, 0.1654], ["Sb", "8h", 0.1643, 0.6482, 0], ["O", "8h", 0.1528, 0.1969, 0], ["O", "8h", 0.1608, 0.4562, 0], ["O", "16i", 0.0424, 0.6681, 0.1682], ["O", "16i", 0.1529, 0.2014, 0.3345]], "relaxed_in": "r²SCAN+U (U = 1 eV on Cr)", "starting_structure": "a guess, made by putting other elements into another crystal's structure, and relaxing or resizing it with learned potentials"}, "values": {"sites": {"Ba": {"Vzz_1e21_V_per_m2": 14.0, "asymmetry": 0.0, "isotope": "137Ba", "quadrupole_coupling_size_MHz": 79.7, "highest_NQR_line_MHz": 39.9}, "Cr": {"Vzz_1e21_V_per_m2": -1.33, "asymmetry": 0.94, "isotope": "53Cr", "quadrupole_coupling_size_MHz": 4.81, "highest_NQR_line_MHz": 2.74}, "Sb": {"Vzz_1e21_V_per_m2": 4.99, "asymmetry": 0.31, "Vzz_axis": "at right angles to c", "isotope": "121Sb", "quadrupole_coupling_size_MHz": 65.5, "highest_NQR_line_MHz": 19.3}, "O1": {"Vzz_1e21_V_per_m2": 3.77, "asymmetry": 0.5, "isotope": "17O", "quadrupole_coupling_size_MHz": 2.34, "highest_NQR_line_MHz": 0.67}, "O2": {"Vzz_1e21_V_per_m2": 8.83, "asymmetry": 1.0, "isotope": "17O", "quadrupole_coupling_size_MHz": 5.47, "highest_NQR_line_MHz": 1.45}, "O3": {"Vzz_1e21_V_per_m2": -8.54, "asymmetry": 0.75, "isotope": "17O", "quadrupole_coupling_size_MHz": 5.29, "highest_NQR_line_MHz": 1.46}, "O4": {"Vzz_1e21_V_per_m2": 5.18, "asymmetry": 0.52, "isotope": "17O", "quadrupole_coupling_size_MHz": 3.21, "highest_NQR_line_MHz": 0.918}}}, "ground_state": {"method": "r²SCAN+U", "program": "dft", "energy_above_hull_meV_per_atom": 0, "magnetic_order": "antiferromagnetic"}, "notes_on_the_results": {"notes": ["By Löwdin's projections, Sb's p orbital along the axis of Vzz holds 0.58 electrons, and the two across it 0.59 each on average. These counts move charge from anions to cations, so they compare only between sites with like neighbours, and to about 0.03 electron. In our tests an imbalance of under 0.2 electron followed the gradient poorly.", "Where the asymmetry is near 1, Vzz's sign and axis say little.", "The remaining notes are on the crystal's structure and ground state.", "In rougher runs, whose k-points may differ, another magnetic order lies only 2.0 meV per Cr above the one that is given, and has a gap in r²SCAN+U that is about 0.4 eV narrower."]}, "run_times": {"this_property": ["r²SCAN+U single point with electric field gradients (76 atoms, 48 k-points, spin-polarised): 2.4 min on 16 vCPUs (AMD EPYC).", "r²SCAN+U single point (76 atoms, 48 k-points, spin-polarised): 3.1 min on 16 vCPUs (AMD EPYC).", "Together these used 87 vCPU-minutes."]}}